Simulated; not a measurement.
{"formula": "La2Co3RhAs4", "space_group": "P-4m2", "property": "Bader charges", "method": {"name": "r²SCAN, with Bader's analysis of the density", "program": "our DFT code", "known_error": "In our tests on over 100 crystals, our DFT code's and VASP's mean charges of an element differed by 0.01 e in the median, and by about 0.3 e at most, in perchlorates, where our DFT code's match a calculation with all the electrons."}, "notes": ["Sites are numbered by element in the order of the structure's list, and are given only where an element's atoms differ by 0.05 e or more.", "A Bader charge is not an oxidation state: in a salt it's usually smaller, and in an alloy it also counts how the atoms share the space.", "Our own script averages the atoms' charges, and gives any maximum of the density on a bond between two like atoms of a non-metal or metalloid to those atoms.", "Electrons between the atoms, as in an electride, count as an atom's unless the density has a maximum there.", "The remaining notes are on the crystal's structure and ground state.", "r²SCAN puts the magnetic metals Cr, Fe and Co too low in energy beside many of their compounds, so one that has been made can seem unstable, most of all where that element is among its competing phases.", "r²SCAN can give a metal moments that are too large, or that the real one lacks, and can choose the wrong order."], "values": {"mean_charges_e": {"La": 1.55, "Co": -0.05, "Rh": -0.52, "As": -0.61}, "charges_of_unlike_sites_e": {"Co1": 0.13, "Co2": -0.13, "As1": -0.54, "As2": -0.54, "As3": -0.68}, "mean_basin_volumes_Å3": {"La": 20.0, "Co": 13.0, "Rh": 18.2, "As": 18.6}}, "structure": {"cell": {"a": 4.245, "c": 9.517}, "sites": [["La", "2g", 0, 0.5, 0.2565], ["Co", "1a", 0, 0, 0], ["Co", "2g", 0, 0.5, 0.6082], ["Rh", "1b", 0.5, 0.5, 0], ["As", "1c", 0.5, 0.5, 0.5], ["As", "1d", 0, 0, 0.5], ["As", "2g", 0, 0.5, 0.861]], "relaxed_in": "r²SCAN", "starting_structure": "a calculated one from the Alexandria database"}, "ground_state": {"method": "r²SCAN", "program": "our DFT code", "energy_above_hull_meV_per_atom": 72, "magnetic_order": "antiferromagnetic"}, "run_times": {"this_property": ["Our DFT code, r²SCAN single point with Bader charges (20 atoms, 256 k-points, spin-polarised): 2.1 min on 16 vCPUs (AMD EPYC)."]}}